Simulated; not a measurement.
{"formula": "VRh2Zn", "space_group": "Pmmm", "property": "surface energy and work function", "of": {"face": "(0 1 0)", "terminations": ["2 Rh, with Zn at 1.38 Å beneath it as cut", "Zn, with V at 0.21 Å beneath it as cut"]}, "method": {"name": "r²SCAN on a slab", "program": "dft", "known_error": "In our r²SCAN tests on four faces of Fe and Ni, work functions were 0.25 to 1.0 eV too low, and Fe's mean surface energy matched measurement; other magnets' are untested."}, "notes": ["The surface stress is rough: in our test on one face of a metal, it went from 0.8 to 1.9 N/m with the mesh and the thickness.", "The moments are sizes, for each element's outermost atoms, however deep those lie. Each is within a sphere whose radius is about 0.4 of its atom's shortest bond, so a change in that bond at the face changes the value by that alone.", "The slab's two sides differ, so its energy and stress are their means, and any pair of numbers is in the order of the terminations.", "The slab is bare and stoichiometric. A learned potential (PET-OMat) chose its cut and starting positions, from which r²SCAN relaxed it, with its middle held. A reconstruction may have been missed, and no other thickness was tried.", "The remaining notes are on the crystal's structure and ground state.", "r²SCAN can give a metal moments that are too large, or that the real one lacks, and can choose the wrong order."], "caution": "Some of these results are doubtful; see the notes after them.", "values": {"mean_surface_energy_J_per_m2": 2.45, "work_function_eV": [4.21, 3.48], "mean_tensile_surface_stress_averaged_over_directions_N_per_m": -0.2, "outer_atoms_move_out_from_slab_middle_A": [{"Rh": -0.15}, {"Zn": 0.01}], "moment_within_spheres_of_topmost_atoms_μB": [{"V": 0.34}, {"V": 0.43}], "their_moment_within_spheres_in_the_crystal_μB": [{"V": 1.06}, {"V": 1.06}]}, "structure": {"cell": {"a": 2.968, "b": 5.89, "c": 6.152}, "sites": [["V", "2m", 0, 0.2292, 0], ["Rh", "2s", 0.5, 0, 0.2611], ["Rh", "2t", 0.5, 0.5, 0.2329], ["Zn", "2n", 0, 0.2653, 0.5]], "relaxed_in": "r²SCAN", "starting_structure": "a calculated one from the Alexandria database", "slab": {"atoms": 16, "thickness_A": 11.8, "surface_cell": {"a": 2.97, "b": 6.15, "gamma": 90.0}}}, "ground_state": {"method": "r²SCAN", "program": "dft", "energy_above_hull_meV_per_atom": 6, "magnetic_order": "antiferromagnetic"}, "notes_on_the_results": {"notes": ["Those differ slightly, which adds to the error of any difference between the runs, and can by itself fail a check.", "The final run leaves forces of up to 0.24 eV/Å, so the slab isn't fully relaxed.", "The slab was started in the crystal's magnetic order, and no other was tried, but the spins of some V atoms near a face turned over.", "The cut breaks 21.9 Rh–Zn (2.61 Å), 21.9 V–Rh (2.61 Å), 11.0 Rh–Rh (2.95 Å), 5.5 V–V (3.19 Å) and 5.5 Zn–Zn (2.76 Å) bonds per nm², for the two new faces together.", "Another cut of this face gives 2.47 J/m².", "The remaining notes are on the crystal's structure and ground state.", "The crystal's relaxation began in space group P4/mmm with 4 atoms in the primitive cell, and didn't keep that symmetry.", "Against the structure on which the magnetic orders were first compared, the lowest one's relaxation shifts atoms by up to 0.12 Å."]}, "run_times": {"this_property": ["The learned potential PET-OMat, first guess at the structure, which DFT may not use (16 atoms): 10 s on 4 vCPUs (AMD EPYC).", "The learned potential PET-OMat, screening and relaxations of candidate slabs, 3 runs (at most 96 atoms): from 49 s (1 face) to 5.2 min (12 faces) on 16 vCPUs (AMD EPYC), summing to 7.0 min.", "r²SCAN relaxation in a fixed cell, 6 runs (spin-polarised, cell with vacuum): from 65 s (32 atoms, 52 k-points, 6 steps) to 6.0 min (48 atoms, 39 k-points, 9 steps) on 16 vCPUs, summing to 21 min.", "r²SCAN single point, 9 runs (spin-polarised): from 34 s (16 atoms, 1,045 k-points) to 2.8 min (48 atoms, 76 k-points, cell with vacuum) on 16 vCPUs, summing to 13 min.", "r²SCAN relaxation in a fixed cell (16 atoms, 78 k-points, spin-polarised, cell with vacuum, 5 steps): 9.3 min on 16 vCPUs (Intel Xeon).", "Together these used 13 vCPU-hours.", "These runs were for 6 cuts of its faces together."]}}